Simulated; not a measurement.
{"formula": "Rh2TeO6", "space_group": "P4_2/mnm", "property": "Bader charges", "method": {"name": "r²SCAN, with Bader's analysis of the density", "program": "our DFT code", "known_error": "In our tests on over 100 crystals, our DFT code's and VASP's mean charges of an element differed by 0.01 e in the median, and by about 0.3 e at most, in perchlorates, where our DFT code's match a calculation with all the electrons."}, "notes": ["A Bader charge is not an oxidation state: in a salt it's usually smaller, and in an alloy it also counts how the atoms share the space.", "Our own script averages the atoms' charges, and gives any maximum of the density on a bond between two like atoms of a non-metal or metalloid to those atoms.", "The values leave out spin–orbit coupling.", "The remaining notes are on the crystal's structure and ground state.", "The ground state's two gaps alone don't show whether spin–orbit coupling has inverted the bands."], "caution": "The crystal's structure or ground state is in some doubt; see the notes after the results.", "values": {"mean_charges_e": {"Rh": 1.52, "Te": 3.33, "O": -1.06}, "mean_basin_volumes_Å3": {"Rh": 11.5, "Te": 9.1, "O": 11.0}}, "structure": {"cell": {"a": 4.585, "c": 9.327}, "sites": [["Rh", "4e", 0, 0, 0.3331], ["Te", "2a", 0, 0, 0], ["O", "4f", 0.3017, 0.3017, 0], ["O", "8j", 0.3094, 0.3094, 0.3373]], "relaxed_in": "r²SCAN", "starting_structure": "a calculated one from the Materials Project"}, "ground_state": {"method": "r²SCAN", "program": "our DFT code", "energy_above_hull_meV_per_atom": 4, "magnetic_order": "none"}, "notes_on_the_results": {"notes": ["The remaining notes are on the crystal's structure and ground state.", "In r²SCAN, a gap as narrow as this crystal's is often half the real one, or less."]}, "run_times": {"this_property": ["Our DFT code, r²SCAN single point with Bader charges (18 atoms, 192 k-points): 21 s on 4 vCPUs (AMD EPYC)."]}}